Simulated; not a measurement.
{"formula": "Mo2CoRh5", "space_group": "Amm2", "property": "electric field gradients and quadrupole couplings", "method": {"name": "r²SCAN", "program": "dft", "known_error": "In our tests on 74 crystals, none a known magnet or with a U, 83 quadrupole couplings lay typically 10% from the measured ones, but small ones can be far off, and in four salts with nearly degenerate d orbitals Fe's Mössbauer splittings were mostly 1.6 to 3 times too large."}, "notes": ["The gradients are for atoms at rest. Vzz is the tensor's principal value of largest size. A coupling is the size of eQVzz/h, for the isotope's tabulated quadrupole moment Q (Stone, IAEA, INDC(NDS)-0833, 2021). A site's number counts its element's sites in the structure's order.", "The gradients are those of the magnetic state, whose order, uneven filling of the orbitals or slight distortion can give a site a gradient or an asymmetry that the structure's symmetry forbids. Where it makes a site's atoms differ, the largest is given. An NQR line leaves out the hyperfine field of that order, which would split it.", "The remaining notes are on the crystal's structure and ground state.", "r²SCAN puts the magnetic metals Cr, Fe and Co too low in energy beside many of their compounds, so one that has been made can seem unstable, most of all where that element is among its competing phases.", "r²SCAN can give a metal moments that are too large, or that the real one lacks, and can choose the wrong order."], "caution": "Some of these results are doubtful; see the notes after them.", "values": {"sites": {"Mo1": {"Vzz_1e21_V_per_m2": -2.83, "asymmetry": 0.27, "isotope": "95Mo", "quadrupole_coupling_size_MHz": 1.5, "highest_NQR_line_MHz": 0.445}, "Mo2": {"Vzz_1e21_V_per_m2": -1.89, "asymmetry": 0.57, "isotope": "95Mo", "quadrupole_coupling_size_MHz": 1.01, "highest_NQR_line_MHz": 0.286}, "Co": {"Vzz_1e21_V_per_m2": -1.72, "asymmetry": 0.3, "Vzz_axis": "along a", "isotope": "59Co", "quadrupole_coupling_size_MHz": 17.5, "highest_NQR_line_MHz": 3.71}, "Rh1": {"Vzz_1e21_V_per_m2": -2.15, "asymmetry": 0.91}, "Rh2": {"Vzz_1e21_V_per_m2": -2.16, "asymmetry": 0.91}, "Rh3": {"Vzz_1e21_V_per_m2": -1.63, "asymmetry": 0.94}}}, "structure": {"cell": {"a": 4.325, "b": 5.424, "c": 9.357}, "sites": [["Mo", "2a", 0, 0, 0], ["Mo", "2b", 0.5, 0, 0.3384], ["Co", "2a", 0, 0, 0.502], ["Rh", "2b", 0.5, 0, 0.8322], ["Rh", "4d", 0, 0.2504, 0.2534], ["Rh", "4e", 0.5, 0.2473, 0.5802]], "relaxed_in": "r²SCAN", "starting_structure": "a calculated one from the Open Quantum Materials Database"}, "ground_state": {"method": "r²SCAN", "program": "dft", "energy_above_hull_meV_per_atom": 24, "magnetic_order": "antiferromagnetic"}, "notes_on_the_results": {"notes": ["By Löwdin's projections, Co's d orbitals hold 7.66 electrons, and dxy + dx²−y² − (dxz + dyz)/2 − dz² is −0.01, with z along the axis of Vzz. These counts move charge from anions to cations, so they compare only between sites with like neighbours, and to about 0.03 electron. A positive imbalance makes Vzz more positive, but uneven p orbitals, which aren't counted, often outweigh it.", "At Mo1, Mo2, Rh1, Rh2 and Rh3, a coarser mesh of k-points may change the gradient by up to a quarter, or by 0.04 × 10²¹ V/m² where it is small.", "Where the asymmetry is near 1, Vzz's sign and axis say little."]}, "run_times": {"this_property": ["r²SCAN single point with electric field gradients, 2 runs (16 atoms, spin-polarised): 65 s (392 k-points) and 1.9 min (880 k-points) on 16 vCPUs (AMD EPYC).", "r²SCAN single point (16 atoms, 432 k-points, spin-polarised): 92 s on 16 vCPUs (AMD EPYC).", "Together these used 73 vCPU-minutes."]}}